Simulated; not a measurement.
{"formula": "Li2MoO4", "space_group": "R-3", "property": "the electronic and static permittivities, Born charges and optical vibrations at Γ", "method": {"name": "the dielectric response, starting from the crystal as relaxed in B3LYP", "program": "our DFT code", "run_in": "B3LYP", "as_run": ["Our DFT code calculated the response to a field and the vibrations at Γ by perturbation theory in B3LYP, for the relaxed crystal. The force constants come from a coarser k-mesh than usual, and are corrected by the change that r²SCAN shows between the two."], "by_quantity": ["birefringence: B3LYP, of the electrons alone, at long wavelengths; in size", "refractive index: B3LYP, of the electrons alone, at long wavelengths"], "in_general": "Perturbation theory gives the electronic permittivity and, except in most magnets, the Born charges. Where it can't take the ground state's functional, another stands in. Harmonic vibrations give the ions' part. Against measurements, r²SCAN's electronic permittivity was typically 5% off (HSE06's 2%), at worst 31% high or 66% low, and the top frequency 3%. Across 120 crystals, r²SCAN's static permittivity was typically 4% off below 20, and 21% above. Our DFT code gives the electrons' response and force constants. A repeat uses VASP. Our own scripts take slopes where runs give only forces or Berry phases, impose symmetry and sum rules, find the modes, and apply Gonze and Lee's formulas."}, "notes": ["Our DFT code calculated the response to a field and the vibrations at Γ by perturbation theory in B3LYP, for the relaxed crystal. The force constants come from a coarser k-mesh than usual, and are corrected by the change that r²SCAN shows between the two."], "structure": {"cell": {"a": 14.445, "c": 9.622}, "sites": [["Li", "18f", 0.0165, 0.2103, 0.4141], ["Li", "18f", 0.0192, 0.2123, 0.0852], ["Mo", "18f", 0.0159, 0.2119, 0.7498], ["O", "18f", 0.0009, 0.3259, 0.7487], ["O", "18f", 0.0837, 0.2103, 0.5975], ["O", "18f", 0.0849, 0.2117, 0.9019], ["O", "18f", 0.0971, 0.2099, 0.2494]], "relaxed_in": "B3LYP", "starting_structure": "a measured one from the Crystallography Open Database"}, "values": {"electronic_permittivity": 2.67, "static_permittivity": 5.3, "refractive_index": 1.634, "birefringence": 0.007, "lowest_optical_vibration_at_Γ_in_cm⁻¹": 63, "highest_vibration_at_Γ_without_the_longitudinal_shift_in_cm⁻¹": 930, "highest_vibration_at_Γ_with_the_longitudinal_shift_in_cm⁻¹": 938}, "notes_on_the_results": {"notes": ["Electronic permittivity ε∞, with the ions held: 2.66 in the plane of a and b and 2.68 along c, with a mean of 2.67. Well below the gap and above the vibrations, the mean gives a refractive index of 1.634, and the birefringence is 0.007, with the higher index for a field along c.", "Born charges in e, as means over directions, with their range over an element's sites: Li +1.17 to +1.18, Mo +3.75, O −1.54 to −1.50.", "Static permittivity, with the ions free and the cell held: 5.21 in the plane of a and b and 5.62 along c, with a mean of 5.35. Of the 2.68 that the ions add to the mean, 0.50 comes from the vibration at 409 cm⁻¹ (kinetic energy 64% Li and 35% O), 0.37 from that at 829 cm⁻¹ (79% O and 20% Mo) and 0.25 from that at 421 cm⁻¹ (67% Li and 32% O). The lowest vibration that adds 0.1 or more is at 314 cm⁻¹ (69% O and 24% Li), and adds 0.16. The polar vibrations' mean frequency, weighted by what each adds and taken over inverse squares, is 407 cm⁻¹. That leaves out those under 190 cm⁻¹, which together add only 0.07.", "Optical vibrations at Γ, without the longitudinal shift, run from 63 to 930 cm⁻¹, and number 123. The lowest one's kinetic energy is 51% Mo and 45% O, and the highest one's 98% O. With the field that a long polar wave brings, the highest frequency in any direction is 938 cm⁻¹, and that vibration's kinetic energy is 81% O and 17% Mo."]}, "run_times": {"this_calculation": ["Our DFT code, B3LYP DFPT Γ-point phonons with their ground state (42 atoms, 2×2×2 k-mesh): 47 min on 32 vCPUs (AMD EPYC).", "Our DFT code, r²SCAN DFPT Γ-point phonons with their ground state, 2 runs (42 atoms): 57 s (2×2×2 k-mesh) and 2.4 min (3×3×3 k-mesh) on 16 vCPUs.", "Our DFT code, B3LYP single point (42 atoms, 4 k-points): 17 s on 16 vCPUs (AMD EPYC).", "Our DFT code, B3LYP DFPT permittivity and Born charges with their ground state (42 atoms, 4 k-points): 5.9 min on 16 vCPUs (Intel Xeon).", "Together these used 27 vCPU-hours."]}}